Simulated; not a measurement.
{"material": "Hf0.5Zr0.5O2 with Sm on 12.5% of the cation sites and compensating vacancies on 3.12% of the O sites, stress-free", "wanted": "its permittivity, stiffness and piezoelectric constants", "series": ["Hf0.5Zr0.5O2 with 4 X on cation sites and 2 anion vacancies, in a cell of 32 formula units, stress-free: the element X changes", "Hf0.5Zr0.5O2 with 2n Sm on cation sites and n anion vacancies, in a cell of 32 formula units, stress-free: the number n changes", "Fluorite oxides with 4 Sm on cation sites and 2 anion vacancies, in a cell of 32 formula units, stress-free: the host changes"], "method": "Plane-wave PAW DFT in our DFT code, at 0 K, in a neutral periodic cell of 32 formula units, Hf14Zr14Sm4O62, with a smooth cutoff centred at 570 eV (510 in HSE06). Structures were searched with the learned potential PET-MAD, and relaxed on the forces of r²SCAN+rVV10. The cations are in one fixed quasi-random arrangement. Vacancies and guest anions are on the lowest sites that a search of each stress-free phase found. The search for the tetragonal phase leans against forms in which Hf and Zr lose their eighth bond, so such a form can lie lower. The cell's edges are relaxed and its angles held, but for the monoclinic one. The 4f shell of Sm is held in the core. Values in r²SCAN, PBEsol, LDA and HSE06 are each relaxed again in that functional, on its own lattice. Gaps are between the last filled and the first empty level on four k-points that include Γ, after a search for lower electronic states. Optical permittivities and Born charges are by perturbation theory, on k-points that our DFT code refines. The ions' harmonic response, the stiffness and the Berry phases are by finite differences on the k-point (¼, ¼, ¼), and in HSE06 on those four points.", "definitions": "Permittivities are relative and at fixed strain, stiffnesses are at fixed field, and piezoelectric constants are the proper ones. All are those of one domain, with no part from moving walls, hopping defects or a change of phase. Axes 1, 2 and 3 are x, y and z, which lie along or near each cell's a, b and c. In the polar phase a is the long axis, and c points along the polarisation as counted from the fluorite structure. The tetragonal phase has a cell like the fluorite's, and its fourfold axis is that of its largest shift, which is usually a. d33f is along c, with the plane across it clamped. A mean is a third of the trace. The effective polar frequency is that at which one vibration with all the Born charges' strength would give the ions' part of the permittivity. The shifts are means along axis 3, for a field or a strain along it, and linearity is tested only there. Coordinations are Hoppe's effective ones.", "known_errors": ["Mean errors of r²SCAN+rVV10 against measurements at room temperature, with marks that were set beforehand: monoclinic and polar fluorites' static permittivity, 17% on 4 values (mark 25%); bulk yttria-stabilised zirconia's static permittivity, 21% on 4 values (mark 20%) and 44% on 1 change with doping, which misses; doped tetragonal and cubic films' static permittivity, 41% on 6 values (mark 25%), which misses; yttria-stabilised zirconia's optical permittivity, 9% on 1 value (mark 10%).", "For HfO2 and its alloys alone, the sizes were off by these amounts: static permittivity −31 to +145% (8 values).", "For ZrO2 and its alloys alone, the sizes were off by these amounts: static permittivity −11 to +27% (6 values); optical permittivity +9% (1 value).", "Laboratories differ by up to about half on these permittivities. Stiffnesses, piezoelectric constants, strained films and uncompensated vacancies weren't checked against measurements.", "Against denser k-meshes, in one or two doped cells, the semilocal permittivities, stiffnesses and e33 moved by 0.2% at most, and the shears' e by under 2%, but the one k-point splits tetragonal HfO2's two equal principal values by up to 6%.", "In 16 polar cells VASP, along our DFT code's patterns of shifts, differed on average by 2.9% in the ions' part of ε33, 3.7% in e33 and 0.6% in C33.", "In 3 doped hafnias, the standard deviation between two or three quasi-random arrangements was 0 to 2% in the monoclinic phase's mean static permittivity, 1 to 5% in the polar one's, 18 to 39% in the tetragonal one's and 7 to 43% in e33.", "In 5 doped zirconias, the standard deviation between two or three quasi-random arrangements was 0 to 1% in the monoclinic phase's mean static permittivity, 1 to 10% in the polar one's, 2 to 7% in the tetragonal one's and 3 to 32% in e33."], "doubts": ["Some of these results are doubtful; see the notes after them."], "phases": {"polar orthorhombic (Pca2₁)": {"mean_static_permittivity": {"r²SCAN+rVV10": 27.5, "r²SCAN": 28.2, "PBEsol": 29.4, "LDA": 30.6, "HSE06": 27.0}, "static_permittivity_11_22_33": {"r²SCAN+rVV10": [22.2, 28.1, 32.2], "r²SCAN": [22.5, 29.4, 32.7], "PBEsol": [23.5, 30.3, 34.5], "LDA": [22.6, 29.5, 39.6], "HSE06": [21.6, 27.9, 31.6]}, "mean_optical_permittivity": {"r²SCAN+rVV10": 4.79, "r²SCAN": 4.76, "PBEsol": 5.2, "LDA": 5.21, "HSE06": 4.45}, "e33_C_per_m2": {"r²SCAN+rVV10": 0.08, "r²SCAN": 0.06, "PBEsol": 0.3, "LDA": 0.92, "HSE06": 0.1}, "e31_C_per_m2": {"r²SCAN+rVV10": 0.1, "r²SCAN": -0.15, "PBEsol": 0.31, "LDA": 1.21, "HSE06": -0.18}, "e32_C_per_m2": {"r²SCAN+rVV10": -0.49, "r²SCAN": -0.53, "PBEsol": -0.42, "LDA": -0.35, "HSE06": -0.49}, "e15_C_per_m2": {"r²SCAN+rVV10": 0.25, "r²SCAN": 0.19, "PBEsol": 0.28, "LDA": 0.34, "HSE06": 0.19}, "e24_C_per_m2": {"r²SCAN+rVV10": 0.81, "r²SCAN": 0.79, "PBEsol": 0.89, "LDA": 1.16, "HSE06": 0.73}, "d33_pm_per_V": {"r²SCAN+rVV10": 0.6, "r²SCAN": 0.7, "PBEsol": 1.1, "LDA": 2.7, "HSE06": 0.8}, "d31_pm_per_V": {"r²SCAN+rVV10": 0.8, "r²SCAN": 0.0, "PBEsol": 1.6, "LDA": 4.6, "HSE06": -0.2}, "d32_pm_per_V": {"r²SCAN+rVV10": -1.6, "r²SCAN": -1.5, "PBEsol": -1.9, "LDA": -3.2, "HSE06": -1.4}, "d15_pm_per_V": {"r²SCAN+rVV10": 3.9, "r²SCAN": 3.5, "PBEsol": 4.9, "LDA": 5.3, "HSE06": 3.6}, "d24_pm_per_V": {"r²SCAN+rVV10": 11.7, "r²SCAN": 11.6, "PBEsol": 13.8, "LDA": 19.2, "HSE06": 10.2}, "d33f_pm_per_V": {"r²SCAN+rVV10": 0.22, "r²SCAN": 0.15, "PBEsol": 0.82, "LDA": 2.72, "HSE06": 0.25}, "C11_C22_C33_GPa": {"r²SCAN+rVV10": [337, 409, 387], "r²SCAN": [307, 400, 380], "PBEsol": [318, 393, 370], "LDA": [360, 422, 389], "HSE06": [298, 405, 383]}, "C23_C13_C12_GPa": {"r²SCAN+rVV10": [141, 102, 131], "r²SCAN": [133, 89, 119], "PBEsol": [136, 96, 126], "LDA": [153, 110, 144], "HSE06": [130, 79, 114]}, "C44_C55_C66_GPa": {"r²SCAN+rVV10": [69, 66, 81], "r²SCAN": [68, 61, 78], "PBEsol": [65, 61, 77], "LDA": [62, 67, 84], "HSE06": [71, 59, 78]}, "Hill_bulk_and_shear_moduli_GPa": {"r²SCAN+rVV10": [207, 90], "r²SCAN": [194, 87], "PBEsol": [198, 85], "LDA": [219, 89], "HSE06": [189, 88]}, "gap_eV": {"r²SCAN+rVV10": 4.18, "r²SCAN": 4.23, "PBEsol": 3.69, "LDA": 3.65, "HSE06": 5.4}, "lattice_constants_A": {"r²SCAN+rVV10": [5.229, 5.11, 5.145], "r²SCAN": [5.249, 5.12, 5.159], "PBEsol": [5.218, 5.102, 5.136], "LDA": [5.166, 5.065, 5.093], "HSE06": [5.242, 5.113, 5.151]}, "what_explains_them_in_r²SCAN+rVV10": {"volume_per_cation_site_A3": 34.37, "density_g_per_cm3": 8.106, "by_element": {"Sm": {"coordination": 7.2, "bond_A": 2.361, "bader_charge_e": 2.21, "mean_born_charge_e": 4.07, "shift_against_O_pm_per_MV_per_cm": 1.2, "shift_against_O_pm_per_percent_of_strain": -0.76}, "Hf": {"coordination": 6.5, "bond_A": 2.129, "bader_charge_e": 2.72, "mean_born_charge_e": 5.2, "shift_against_O_pm_per_MV_per_cm": 1.16, "shift_against_O_pm_per_percent_of_strain": -0.22}, "Zr": {"coordination": 6.6, "bond_A": 2.146, "bader_charge_e": 2.68, "mean_born_charge_e": 5.32, "shift_against_O_pm_per_MV_per_cm": 1.26, "shift_against_O_pm_per_percent_of_strain": 0.01}, "O": {"coordination": 3.4, "bond_A": 2.153, "bader_charge_e": -1.36, "mean_born_charge_e": -2.64}}, "largest_shear_stress_that_the_held_shape_leaves_GPa": 0.6, "anions'_mean_polar_shift_A": 0.176, "vacancies'_and_guest_anions'_sites": [{"what": "anion vacancy", "bonded_sites": ["Hf", "Hf", "Zr"], "nearest_dopant_A": 3.5, "nearest_vacancy_A": 4.8}, {"what": "anion vacancy", "bonded_sites": ["Hf", "Zr", "Zr"], "nearest_dopant_A": 3.7, "nearest_vacancy_A": 4.8}], "effective_polar_frequency_per_cm": 265, "ions'_part_of_the_permittivity_33": {"linear": 27.4, "between fields of ±1 MV/cm": 27.7}, "with_the_ions_clamped": {"e33_C_per_m2": 0.41, "C33_GPa": 442}, "ions'_part_of_e33_C_per_m2": {"linear": -0.33, "between strains of ±0.5%": -0.32}}}, "tetragonal (P4₂/nmc)": {"mean_static_permittivity": {"r²SCAN+rVV10": 30.3, "r²SCAN": 33.3, "PBEsol": 32.7, "LDA": 28.7, "HSE06": 30.0}, "static_permittivity's_principal_values": {"r²SCAN+rVV10": [25.5, 30.2, 35.2], "r²SCAN": [26.4, 31.6, 42.0], "PBEsol": [27.3, 32.6, 38.0], "LDA": [25.5, 29.4, 31.4], "HSE06": [25.7, 30.0, 34.2]}, "mean_optical_permittivity": {"r²SCAN+rVV10": 4.84, "r²SCAN": 4.82, "PBEsol": 5.26, "LDA": 5.27, "HSE06": 4.5}, "Hill_bulk_and_shear_moduli_GPa": {"r²SCAN+rVV10": [212, 80]}, "gap_eV": {"r²SCAN+rVV10": 4.44, "r²SCAN": 4.45, "PBEsol": 3.93, "LDA": 3.93, "HSE06": 5.64}, "lattice_constants_A": {"r²SCAN+rVV10": [5.132, 5.147, 5.148], "r²SCAN": [5.144, 5.161, 5.163], "PBEsol": [5.122, 5.136, 5.137], "LDA": [5.08, 5.091, 5.092], "HSE06": [5.135, 5.153, 5.151]}, "share_of_Hf_and_Zr_with_eight_bonds_of_those_that_vacancies_allow": {"r²SCAN+rVV10": 0.62, "r²SCAN": 0.62, "PBEsol": 0.62, "LDA": 0.62, "HSE06": 0.62}, "note": "In r²SCAN+rVV10 it's nearer to the cubic phase than to the tetragonal one.", "what_explains_them_in_r²SCAN+rVV10": {"volume_per_cation_site_A3": 34.0, "density_g_per_cm3": 8.196, "by_element": {"Sm": {"coordination": 7.5, "bond_A": 2.368, "bader_charge_e": 2.21, "mean_born_charge_e": 4.11, "shift_against_O_pm_per_MV_per_cm": 0.66}, "Hf": {"coordination": 6.6, "bond_A": 2.132, "bader_charge_e": 2.73, "mean_born_charge_e": 5.24, "shift_against_O_pm_per_MV_per_cm": 0.94}, "Zr": {"coordination": 6.9, "bond_A": 2.166, "bader_charge_e": 2.69, "mean_born_charge_e": 5.35, "shift_against_O_pm_per_MV_per_cm": 0.83}, "O": {"coordination": 3.5, "bond_A": 2.168, "bader_charge_e": -1.37, "mean_born_charge_e": -2.66}}, "largest_shear_stress_that_the_held_shape_leaves_GPa": 0.8, "anions'_mean_tetragonal_shift_along_a_b_c_A": [0.09, 0.09, 0.11], "vacancies'_and_guest_anions'_sites": [{"what": "anion vacancy", "bonded_sites": ["Hf", "Hf", "Zr", "Zr"], "nearest_dopant_A": 4.3, "nearest_vacancy_A": 5.8}, {"what": "anion vacancy", "bonded_sites": ["Hf", "Hf", "Sm", "Zr"], "nearest_dopant_A": 2.2, "nearest_vacancy_A": 5.8}], "effective_polar_frequency_per_cm": 252, "ions'_part_of_the_permittivity_33": {"linear": 21.9, "between fields of ±1 MV/cm": 21.9}}}, "monoclinic (P2₁/c)": {"mean_static_permittivity": {"r²SCAN+rVV10": 18.6, "r²SCAN": 19.1, "PBEsol": 19.5, "LDA": 18.4, "HSE06": 18.4}, "static_permittivity's_principal_values": {"r²SCAN+rVV10": [15.9, 19.2, 20.7], "r²SCAN": [16.4, 19.7, 21.3], "PBEsol": [16.7, 20.0, 21.8], "LDA": [15.7, 18.9, 20.5], "HSE06": [16.0, 18.8, 20.4]}, "mean_optical_permittivity": {"r²SCAN+rVV10": 4.63, "r²SCAN": 4.6, "PBEsol": 5.01, "LDA": 5.02, "HSE06": 4.29}, "Hill_bulk_and_shear_moduli_GPa": {"r²SCAN+rVV10": [180, 87]}, "gap_eV": {"r²SCAN+rVV10": 4.1, "r²SCAN": 4.14, "PBEsol": 3.63, "LDA": 3.6, "HSE06": 5.25}, "lattice_constants_A": {"r²SCAN+rVV10": [5.319, 5.171, 5.238], "r²SCAN": [5.348, 5.191, 5.243], "PBEsol": [5.32, 5.171, 5.228], "LDA": [5.266, 5.127, 5.191], "HSE06": [5.348, 5.195, 5.229]}, "what_explains_them_in_r²SCAN+rVV10": {"angles_deg": [90.0, 90.0, 98.7], "volume_per_cation_site_A3": 35.61, "density_g_per_cm3": 7.825, "by_element": {"Sm": {"coordination": 6.7, "bond_A": 2.332, "bader_charge_e": 2.2, "mean_born_charge_e": 4.05, "shift_against_O_pm_per_MV_per_cm": 0.59}, "Hf": {"coordination": 6.5, "bond_A": 2.121, "bader_charge_e": 2.71, "mean_born_charge_e": 5.13, "shift_against_O_pm_per_MV_per_cm": 0.56}, "Zr": {"coordination": 6.5, "bond_A": 2.139, "bader_charge_e": 2.67, "mean_born_charge_e": 5.19, "shift_against_O_pm_per_MV_per_cm": 0.58}, "O": {"coordination": 3.3, "bond_A": 2.143, "bader_charge_e": -1.36, "mean_born_charge_e": -2.59}}, "largest_shear_stress_that_the_held_shape_leaves_GPa": 0.4, "vacancies'_and_guest_anions'_sites": [{"what": "anion vacancy", "bonded_sites": ["Hf", "Sm", "Zr"], "nearest_dopant_A": 2.1, "nearest_vacancy_A": 5.5}, {"what": "anion vacancy", "bonded_sites": ["Hf", "Hf", "Zr"], "nearest_dopant_A": 3.6, "nearest_vacancy_A": 5.5}], "effective_polar_frequency_per_cm": 332, "ions'_part_of_the_permittivity_33": {"linear": 14.5, "between fields of ±1 MV/cm": 14.6}}}}, "changes": {"from": "Hf0.5Zr0.5O2, stress-free", "the polar phase's mean static permittivity": {"r²SCAN+rVV10": 4.6, "r²SCAN": 4.6, "PBEsol": 5.2, "LDA": 7.9, "HSE06": 4.3, "methods_agree_on_the_sign": "yes"}, "the polar phase's e33, in C/m²": {"r²SCAN+rVV10": 1.6, "r²SCAN": 1.43, "PBEsol": 1.74, "LDA": 2.53, "HSE06": 1.45, "methods_agree_on_the_sign": "yes"}, "the polar phase's d33 with its plane clamped, in pm/V": {"r²SCAN+rVV10": 4.1, "r²SCAN": 3.63, "PBEsol": 4.64, "LDA": 6.88, "HSE06": 3.57, "methods_agree_on_the_sign": "yes"}, "the tetragonal phase's mean static permittivity": {"r²SCAN+rVV10": -29.9, "r²SCAN": -44.0, "PBEsol": -30.7, "LDA": -17.5, "HSE06": -32.9, "methods_agree_on_the_sign": "yes"}, "the monoclinic phase's mean static permittivity": {"r²SCAN+rVV10": 0.1, "r²SCAN": 0.3, "PBEsol": 0.1, "LDA": -0.1, "HSE06": 0.3, "methods_agree_on_the_sign": "too close to tell"}}, "r²SCAN+rVV10_structure_of_the_polar_phase": {"cell_A": [[10.459, 0.0, 0.0], [0.0, 10.22, 0.0], [0.0, 0.0, 10.29]], "fractional_positions": {"Sm": "0.0006 0.0053 0.0010; 0.7524 0.4908 0.7356; 0.5005 0.4975 0.4910; 0.5002 0.2442 0.2507", "Hf": "0.9825 0.9916 0.5110; 0.0139 0.7598 0.2484; 0.9909 0.4927 0.4901; 0.0155 0.2621 0.7474; 0.7336 0.7605 0.5036; 0.7563 0.2498 0.4836; 0.5193 0.7608 0.7601; 0.5133 0.7526 0.2483; 0.4846 0.4962 0.0016; 0.4992 0.2521 0.7609; 0.2586 0.9854 0.2396; 0.2356 0.7502 0.9949; 0.2301 0.7567 0.5051; 0.2432 0.2598 0.0094", "Zr": "0.0132 0.7570 0.7520; 0.9850 0.4966 0.9915; 0.9940 0.2614 0.2399; 0.7650 0.9936 0.7563; 0.7652 0.9935 0.2553; 0.7384 0.7606 0.0035; 0.7611 0.4962 0.2472; 0.7328 0.2638 0.9970; 0.4925 0.9912 0.0088; 0.4755 0.9788 0.4935; 0.2673 0.9904 0.7611; 0.2653 0.4955 0.7495; 0.2567 0.4934 0.2478; 0.2577 0.2600 0.5145", "O": "0.8669 0.8589 0.8771; 0.8797 0.8526 0.6269; 0.8635 0.8650 0.3807; 0.8826 0.8629 0.1368; 0.9308 0.5958 0.8241; 0.8240 0.5890 0.5467; 0.9343 0.5931 0.3141; 0.8187 0.5975 0.0726; 0.8697 0.3483 0.8713; 0.8995 0.3507 0.6092; 0.8676 0.3668 0.3664; 0.8827 0.3696 0.1176; 0.9235 0.1017 0.8159; 0.8213 0.0915 0.5862; 0.9149 0.1157 0.3601; 0.8448 0.1270 0.1168; 0.6156 0.8978 0.8802; 0.6260 0.9103 0.6259; 0.6071 0.8742 0.3802; 0.6388 0.8892 0.1346; 0.6737 0.6667 0.8408; 0.5901 0.6616 0.6031; 0.6709 0.6485 0.3371; 0.5675 0.6584 0.0796; 0.6009 0.3853 0.8744; 0.6308 0.3205 0.6162; 0.6358 0.3778 0.3645; 0.6335 0.3967 0.1139; 0.6669 0.1512 0.8284; 0.6418 0.1151 0.3819; 0.6012 0.1365 0.0856; 0.3684 0.8571 0.8785; 0.3790 0.8620 0.6265; 0.3636 0.8547 0.3752; 0.3856 0.8631 0.1299; 0.4296 0.5965 0.8303; 0.3188 0.6070 0.5843; 0.4208 0.5942 0.3068; 0.3157 0.5931 0.0719; 0.3598 0.3562 0.8767; 0.3844 0.3638 0.6333; 0.3518 0.3669 0.3771; 0.3772 0.3684 0.1195; 0.4160 0.1005 0.8603; 0.3818 0.1197 0.6214; 0.3481 0.1073 0.3771; 0.3492 0.1090 0.1067; 0.1256 0.8825 0.8677; 0.1345 0.8943 0.6238; 0.1096 0.9080 0.3698; 0.1440 0.8724 0.1248; 0.1754 0.6500 0.8309; 0.0670 0.6580 0.5755; 0.1742 0.6548 0.3356; 0.0688 0.6530 0.0791; 0.1168 0.3870 0.8710; 0.1402 0.3955 0.6206; 0.1134 0.3636 0.3707; 0.1275 0.3846 0.1172; 0.1662 0.1407 0.8642; 0.0995 0.1450 0.5846; 0.1205 0.1303 0.1612"}}, "notes_on_the_results": {"doubts": ["In every method the polar cell lies 40 to 43% of the way from the pure phase to the tetragonal phase, so its piezoelectric constants can be far from an undistorted one's.", "The methods disagree widely on the polar phase's e33, in C/m²: from 0.06 to 0.92.", "In every method the tetragonal cell has distorted with the cell's own period, and only 62% of the Hf and Zr that could have eight bonds keep them. That can halve its permittivity."]}, "run_times": ["one phase's search with PET-MAD, and its r²SCAN+rVV10 relaxations in our DFT code, 6 runs (94 atoms): 899 to 4,586 s each on 8 vCPUs (AMD EPYC).", "r²SCAN+rVV10 relaxations and responses to fields and strains, for 3 phases, in our DFT code (94 atoms): 4,214 s on 16 vCPUs (AMD EPYC).", "the phases relaxed again in r²SCAN, in our DFT code, with steps from PET-MAD (94 atoms): 370 s on 8 vCPUs (AMD EPYC).", "r²SCAN relaxations and responses to fields and strains, for 3 phases, in our DFT code (94 atoms): 2,076 s on 16 vCPUs (AMD EPYC).", "the phases relaxed again in PBEsol, in our DFT code, with steps from PET-MAD (94 atoms): 229 s on 8 vCPUs (AMD EPYC).", "PBEsol relaxations and responses to fields and strains, for 3 phases, in our DFT code (94 atoms): 1,226 s on 16 vCPUs (AMD EPYC).", "the phases relaxed again in LDA, in our DFT code, with steps from PET-MAD (94 atoms): 149 s on 8 vCPUs (AMD EPYC).", "LDA relaxations and responses to fields and strains, for 3 phases, in our DFT code (94 atoms): 1,065 s on 16 vCPUs (AMD EPYC).", "HSE06 relaxations and responses to fields and strains, for 3 phases, in our DFT code (94 atoms): 491 s on one H200."]}